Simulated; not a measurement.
{"formula": "Rb2PdSe2", "space_group": "Immm", "property": "surface energy and band edges", "of": {"face": "(0 1 0)", "termination": "Se, with Rb2Pd at 1.63 Å beneath it as cut"}, "method": {"name": "r²SCAN+rVV10 on a slab, with HSE06 for the band edges that are marked so", "program": "dft", "known_error": "In our tests on ten faces, ionisation energies were on average 0.4 eV off in HSE06 and 0.8 in r²SCAN, and up to 1.1 and 1.7 too low (MgO), and seven faces' affinities 0.3 and 0.4 eV off on average, and up to 0.9 and 1.2; the surface energy is untested."}, "notes": ["The band edges are the crystal's own, and leave out the face's states in the gap.", "The cut breaks 21.1 Rb–Se (3.48 Å) bonds per nm², for the two new faces together.", "The slab is bare and stoichiometric. A learned potential (PET-OMat) chose its cut and starting positions, from which r²SCAN+rVV10 relaxed it, with its middle held. A reconstruction may have been missed.", "The remaining notes are on the crystal's structure and ground state.", "The gap in r²SCAN+rVV10 is typically 20 to 30% too narrow, by our tests."], "caution": "The crystal's structure or ground state is in some doubt; see the notes after the results.", "structure": {"cell": {"a": 3.786, "b": 7.589, "c": 10.032}, "sites": [["Rb", "4i", 0, 0, 0.3054], ["Pd", "2b", 0, 0.5, 0.5], ["Se", "4g", 0, 0.2147, 0]], "relaxed_in": "r²SCAN+rVV10", "starting_structure": "a calculated one from the Materials Project", "slab": {"atoms": 30, "thickness_A": 22.8, "surface_cell": {"a": 3.79, "b": 10.03, "gamma": 90.0}}}, "values": {"surface_energy_J_per_m2": 0.59, "ionisation_energy_eV": 4.97, "electron_affinity_eV": 3.85, "ionisation_energy_hse06_eV": 5.43, "electron_affinity_hse06_eV": 3.6, "gap_at_face_eV": 0.38, "filled_surface_states_above_valence_top_eV": 0.74, "tensile_surface_stress_averaged_over_directions_N_per_m": -0.2, "outer_atoms_move_out_from_slab_middle_A": {"Se": -0.13}}, "ground_state": {"method": "r²SCAN+rVV10", "program": "dft", "energy_above_hull_meV_per_atom": 0, "magnetic_order": "none"}, "notes_on_the_results": {"notes": ["The remaining notes are on the crystal's structure and ground state.", "Learned potentials relaxed some other structures of this formula and put them higher, and DFT didn't calculate them, so one may still be lower."]}, "run_times": {"this_property": ["The learned potential PET-OMat, first guess at the structure, which DFT may not use (5 atoms): 8 s on 4 vCPUs (Intel Xeon).", "The learned potential PET-OMat, screening and relaxations of candidate slabs, 3 runs (at most 128 atoms): from 21 s (1 face) to 2.0 min (13 faces) on 16 vCPUs (AMD EPYC), summing to 2.9 min.", "r²SCAN+rVV10 relaxation in a fixed cell, 2 runs (15 atoms, 15 k-points, cell with vacuum): 32 s (4 steps) and 1.8 min (5 steps) on 4 vCPUs.", "r²SCAN+rVV10 relaxation in a fixed cell, 4 runs (cell with vacuum): from 15 s (20 atoms, 15 k-points, 2 steps) to 52 s (30 atoms, 18 k-points, 5 steps) on 16 vCPUs (Intel Xeon), summing to 1.8 min.", "r²SCAN+rVV10 single point, 9 runs: from 5 s (5 atoms, 144 k-points) to 41 s (20 atoms, 10 k-points, cell with vacuum) on 4 vCPUs, summing to 3.2 min.", "r²SCAN+rVV10 single point, 3 runs (cell with vacuum): from 15 s (20 atoms, 36 k-points) to 35 s (30 atoms, 24 k-points) on 16 vCPUs (Intel Xeon), summing to 70 s.", "r²SCAN+rVV10 single point with band energies, 3 runs (cell with vacuum): from 18 s (20 atoms, 36 k-points, bands at 32 k-points) to 49 s (30 atoms, 24 k-points, bands at 21 k-points) on 16 vCPUs (Intel Xeon), summing to 89 s.", "r²SCAN+rVV10 single point with band energies, 2 runs (5 atoms, bands at 1 k-point): 6 s (135 k-points) and 8 s (60 k-points) on 4 vCPUs (Intel Xeon).", "HSE06 single point with band energies (5 atoms, 135 k-points, bands at 6 k-points): 18 s on 16 vCPUs (Intel Xeon).", "HSE06 single point, 3 runs (cell with vacuum): from 28 s (15 atoms, 8 k-points) to 83 s (20 atoms, 10 k-points) on 16 vCPUs (Intel Xeon), summing to 2.5 min.", "Together these used 3.1 vCPU-hours.", "These runs were for 3 cuts of its faces together."]}}